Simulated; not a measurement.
{"material": "amorphous SiO₂/largely crystalline HfO₂ with an oxide layer of Rb", "family": "dipole layers between amorphous silica and largely crystalline hafnia", "design": {"dopant": "Rb", "codopant": null, "share": 50}, "added_cations_1e14_per_cm2": {"Rb": 7.26}, "method": "Learned potentials made this structure. NEP89 quenched the two films, and PET-MAD relaxed them, and then, with every mass set to 25 u, melted the middle of the stack at 5000 K, held it at 3200 K for 4.5 ps, cooled it to 1400 K in 9 ps and then to 100 K, and relaxed it. r²SCAN at 500 eV (PAW, Γ point, dipole correction) then relaxed it for up to 12 steps, towards 0.12 eV/Å. Atoms tagged 0 stayed where the potentials put them, and those tagged 2 moved as one body. The undoped stacks' and crystalline oxides' values were calculated beforehand in the DFT code, with the same PAW files. A threshold shift is the vacuum step of a blank, which is the same stack with a layer of HfO₂, less this stack's.", "check_against_measurements": "This method missed its check: for six elements, differences between mean shifts were 0.32 V off, where 0.25 was allowed and predicting no change gives 0.44. That supports a large change's direction, and not its size. The other quantities are unchecked. No measured shift was compared for Rb.", "limits": "There is no silicon channel, gate metal or fixed charge, and the layer was put at the interface by hand. The potentials have no explicit long-range electrostatics. PET-MAD's energies favour large dipoles more than r²SCAN's do, so it probably exaggerates differences between layers. The slab's free faces can set its gap. The melt's height is fixed by an assumed volume for each oxide, which the added thickness mostly repeats.", "note": "This is one small glass. Its step scatters from glass to glass by 0.6 to 1.2 V, depending on the layer, so only the mean of many is a prediction. A state's shares are as the DFT code divides it among the atoms, and another division would give other shares.", "zero_of_the_shifts": "The blank only adds HfO₂ to HfO₂, which should shift nothing, yet its vacuum step lies 0.26 ± 0.05 V from that of the stack with no layer, for an unknown cause. So the zero of these shifts is unsure by about that much, and those from the blank were mostly more negative than the measured ones.", "threshold_shift_of_all_cells_V": {"mean": -2.166, "standard_error": 0.126, "cells": 112, "mean_from_the_stack_with_no_layer": -1.906}, "r2SCAN": {"vacuum_step_hafnia_less_silica_eV": -1.689, "slab_gap_eV": 3.019, "highest_filled_state_shares": {"O": 0.94, "Si": 0.05, "Hf": 0.0, "Rb": 0.01}, "lowest_empty_state_shares": {"O": 0.4, "Si": 0.0, "Hf": 0.6, "Rb": 0.0}, "threshold_shift_V": 0.164, "largest_force_left_eV_per_angstrom": 0.085, "dopants": {"Rb": {"effective_coordination_number": 5.33, "oxygen_bond_angstrom": 2.914, "share_of_its_oxygens_on_Si": 0.69, "share_of_its_oxygens_on_Hf": 0.41}}, "Si_O_Si_bridges": 44, "oxygens_on_one_Si": 8, "O_O_bonds": 0}, "structure_from_the_learned_potentials": {"cell_angstrom": [10.5, 10.5, 29.0], "elements": "O Si Si O O O Si O O O O Si O Si Si O Si Si O O O Si Si O O O O O O O O O Si O O O Si Si O O O Si O O O O Si O Si O Si O O O O Si O O Si Si O O Si Si O O Si O Si O O O Hf O O Hf O O Hf O O O Hf Hf Hf O O Hf O O Hf O O Hf O O O Hf O O O O O O Hf Hf O O O O O O O O O O O Hf Hf O O O O O O Hf Hf O O Hf O O Hf Hf Hf O O O O Hf O Hf Hf Hf O Rb Rb O Rb Rb Rb Rb O O Rb Rb", "tags": "110111100111101011111011101101111001010000000011000001100111110010010000122122112221122122111222111111122111211212221221112122122211222221111221111111111111", "positions_angstrom": [[1.113, 2.426, 9.618], [1.692, 8.112, 9.255], [0.545, 3.571, 8.632], [0.689, 1.775, 12.173], [10.219, 4.566, 9.647], [9.11, 2.638, 10.782], [4.775, 2.23, 11.498], [4.433, 6.752, 5.045], [5.133, 9.379, 5.541], [8.344, 9.053, 9.909], [4.843, 5.477, 9.298], [9.212, 7.805, 10.444], [9.214, 9.07, 14.16], [8.955, 9.348, 6.682], [6.375, 8.349, 15.509], [5.259, 4.156, 5.101], [2.916, 8.791, 11.815], [8.083, 8.489, 13.251], [2.57, 7.324, 12.22], [5.135, 1.968, 9.879], [8.684, 4.969, 11.908], [8.358, 6.497, 7.935], [5.727, 10.005, 11.817], [5.632, 1.059, 12.297], [4.963, 3.67, 12.076], [4.256, 7.725, 7.482], [8.672, 6.591, 9.514], [0.299, 7.894, 10.086], [6.817, 6.023, 7.859], [7.129, 9.51, 12.406], [6.394, 9.896, 15.282], [2.081, 9.993, 12.599], [5.899, 0.692, 9.204], [9.848, 2.943, 7.658], [9.446, 10.3, 7.896], [8.815, 7.635, 12.001], [4.066, 5.213, 5.479], [2.097, 1.11, 12.669], [5.896, 3.523, 7.511], [5.955, 1.586, 5.586], [10.474, 4.151, 5.368], [6.244, 3.152, 5.966], [1.408, 8.662, 7.719], [2.59, 8.597, 5.478], [10.284, 9.016, 5.756], [8.441, 7.936, 7.256], [8.778, 4.243, 10.529], [10.048, 0.369, 10.287], [6.064, 0.06, 6.2], [7.864, 3.404, 5.779], [1.165, 8.214, 6.186], [2.559, 4.74, 5.032], [1.379, 4.453, 7.535], [7.512, 0.953, 9.202], [3.211, 1.726, 11.68], [1.242, 4.994, 5.983], [0.971, 6.608, 6.014], [2.499, 6.664, 9.076], [10.498, 1.84, 10.724], [8.796, 10.485, 9.345], [5.658, 9.932, 10.195], [7.31, 4.257, 9.638], [9.262, 3.897, 6.443], [3.867, 6.323, 8.272], [4.48, 9.098, 12.272], [5.434, 0.229, 7.699], [4.122, 8.143, 5.884], [2.636, 9.052, 10.179], [6.134, 4.733, 8.573], [9.126, 5.378, 7.085], [7.634, 10.082, 6.042], [3.843, 5.244, 7.078], [3.958, 2.265, 18.564], [5.558, 7.635, 22.152], [5.557, 10.358, 21.958], [0.048, 2.344, 18.472], [9.058, 7.634, 22.15], [7.31, 5.148, 23.913], [3.974, 7.542, 17.854], [5.817, 3.274, 18.985], [9.06, 10.358, 21.959], [0.307, 2.708, 23.963], [9.058, 3.855, 23.54], [9.269, 5.145, 19.78], [7.272, 2.148, 18.037], [3.807, 5.149, 23.913], [9.056, 2.384, 22.15], [1.949, 3.024, 15.554], [3.807, 7.957, 23.965], [7.307, 2.707, 23.968], [9.144, 10.282, 19.876], [1.979, 1.402, 18.436], [3.477, 3.889, 19.664], [9.059, 9.104, 23.542], [0.308, 7.957, 23.965], [0.308, 10.399, 23.916], [7.393, 7.824, 16.685], [2.054, 5.439, 19.72], [2.236, 1.58, 14.208], [5.535, 6.061, 18.182], [7.246, 5.953, 20.266], [7.668, 8.971, 19.642], [0.232, 1.186, 20.318], [0.307, 5.149, 23.913], [2.058, 3.854, 23.54], [7.179, 7.32, 18.568], [3.828, 6.39, 20.325], [5.534, 0.871, 18.168], [7.308, 10.397, 23.916], [3.893, 0.799, 20.231], [3.579, 2.869, 16.723], [9.059, 5.108, 21.956], [0.594, 4.064, 19.328], [2.058, 10.357, 21.958], [5.558, 5.109, 21.957], [5.558, 2.384, 22.153], [7.311, 0.99, 20.297], [5.558, 3.855, 23.54], [7.307, 6.52, 22.44], [0.254, 2.83, 16.576], [8.921, 6.325, 18.287], [0.262, 9.252, 19.424], [2.058, 2.383, 22.15], [9.04, 0.884, 18.151], [3.808, 2.708, 23.966], [3.807, 1.268, 22.441], [5.32, 4.991, 19.858], [7.308, 7.956, 23.967], [2.057, 5.108, 21.957], [2.058, 9.104, 23.541], [0.336, 6.358, 20.367], [4.854, 7.795, 16.042], [0.307, 6.519, 22.439], [5.559, 9.105, 23.542], [0.306, 1.269, 22.44], [2.057, 7.635, 22.149], [3.808, 10.398, 23.916], [2.884, 9.162, 18.378], [8.708, 3.392, 18.9], [1.936, 10.296, 19.696], [5.37, 8.468, 19.014], [7.307, 1.269, 22.442], [3.807, 6.52, 22.439], [5.74, 10.239, 19.828], [7.212, 2.857, 16.334], [5.041, 4.749, 15.066], [0.437, 6.742, 13.546], [6.981, 7.542, 14.127], [2.383, 4.714, 11.576], [10.113, 8.874, 16.631], [6.106, 6.11, 11.785], [8.859, 4.921, 15.766], [1.944, 4.618, 14.636], [2.468, 6.251, 17.978], [3.917, 10.489, 15.618], [8.02, 1.298, 14.083]]}, "structure_after_r2SCAN": {"cell_angstrom": [10.5, 10.5, 29.0], "elements": "O Si Si O O O Si O O O O Si O Si Si O Si Si O O O Si Si O O O O O O O O O Si O O O Si Si O O O Si O O O O Si O Si O Si O O O O Si O O Si Si O O Si Si O O Si O Si O O O Hf O O Hf O O Hf O O O Hf Hf Hf O O Hf O O Hf O O Hf O O O Hf O O O O O O Hf Hf O O O O O O O O O O O Hf Hf O O O O O O Hf Hf O O Hf O O Hf Hf Hf O O O O Hf O Hf Hf Hf O Rb Rb O Rb Rb Rb Rb O O Rb Rb", "tags": "110111100111101011111011101101111001010000000011000001100111110010010000122122112221122122111222111111122111211212221221112122122211222221111221111111111111", "positions_angstrom": [[1.128, 2.423, 9.606], [1.738, 8.122, 9.236], [0.545, 3.571, 8.632], [0.756, 1.743, 12.153], [10.21, 4.541, 9.665], [9.136, 2.611, 10.815], [4.849, 2.206, 11.474], [4.433, 6.752, 5.045], [5.133, 9.379, 5.541], [8.378, 9.041, 9.888], [4.842, 5.472, 9.296], [9.273, 7.805, 10.396], [9.37, 9.082, 14.038], [8.955, 9.348, 6.682], [6.604, 8.332, 15.407], [5.259, 4.156, 5.101], [2.998, 8.781, 11.762], [8.216, 8.475, 13.174], [2.674, 7.304, 12.138], [5.169, 1.952, 9.856], [8.653, 4.919, 11.93], [8.358, 6.497, 7.935], [5.805, 9.982, 11.794], [5.714, 1.038, 12.268], [5.061, 3.645, 12.044], [4.256, 7.725, 7.482], [8.719, 6.584, 9.497], [0.355, 7.914, 10.072], [6.817, 6.023, 7.859], [7.218, 9.471, 12.338], [6.586, 9.872, 15.143], [2.138, 9.962, 12.545], [5.925, 0.675, 9.191], [9.848, 2.943, 7.658], [9.446, 10.3, 7.896], [8.912, 7.598, 11.945], [4.066, 5.213, 5.479], [2.174, 1.077, 12.62], [5.896, 3.523, 7.511], [5.955, 1.586, 5.586], [10.474, 4.151, 5.368], [6.244, 3.152, 5.966], [1.408, 8.662, 7.719], [2.59, 8.597, 5.478], [10.284, 9.016, 5.756], [8.441, 7.936, 7.256], [8.772, 4.21, 10.543], [10.07, 0.361, 10.286], [6.064, 0.06, 6.2], [7.864, 3.404, 5.779], [1.165, 8.214, 6.186], [2.559, 4.74, 5.032], [1.379, 4.453, 7.535], [7.534, 0.95, 9.203], [3.285, 1.7, 11.636], [1.242, 4.994, 5.983], [0.971, 6.608, 6.014], [2.501, 6.657, 9.068], [10.533, 1.829, 10.718], [8.815, 10.482, 9.344], [5.702, 9.909, 10.175], [7.321, 4.248, 9.633], [9.262, 3.897, 6.443], [3.867, 6.323, 8.272], [4.548, 9.096, 12.267], [5.434, 0.229, 7.699], [4.122, 8.143, 5.884], [2.712, 9.061, 10.134], [6.134, 4.733, 8.573], [9.126, 5.378, 7.085], [7.634, 10.082, 6.042], [3.843, 5.244, 7.078], [4.324, 2.222, 18.347], [5.923, 7.577, 21.947], [5.922, 10.3, 21.754], [0.396, 2.318, 18.27], [9.422, 7.576, 21.946], [7.674, 5.09, 23.708], [4.298, 7.465, 17.761], [6.175, 3.221, 18.786], [9.425, 10.3, 21.754], [0.672, 2.65, 23.758], [9.422, 3.798, 23.335], [9.625, 5.101, 19.573], [7.631, 2.102, 17.836], [4.172, 5.091, 23.709], [9.421, 2.326, 21.946], [2.28, 3.063, 15.406], [4.172, 7.899, 23.76], [7.672, 2.649, 23.764], [9.509, 10.256, 19.665], [2.33, 1.354, 18.21], [3.844, 3.84, 19.46], [9.424, 9.047, 23.337], [0.673, 7.899, 23.76], [0.673, 10.341, 23.711], [7.682, 7.839, 16.539], [2.4, 5.364, 19.532], [2.368, 1.527, 14.154], [5.902, 6.002, 18.0], [7.61, 5.914, 20.08], [8.03, 8.963, 19.401], [0.593, 1.156, 20.12], [0.672, 5.091, 23.709], [2.423, 3.797, 23.335], [7.526, 7.278, 18.398], [4.182, 6.348, 20.106], [5.892, 0.818, 17.968], [7.672, 10.34, 23.711], [4.25, 0.766, 20.038], [3.943, 2.88, 16.539], [9.424, 5.05, 21.751], [0.94, 4.007, 19.173], [2.423, 10.299, 21.754], [5.923, 5.051, 21.752], [5.923, 2.326, 21.948], [7.675, 0.953, 20.1], [5.923, 3.797, 23.335], [7.672, 6.462, 22.235], [0.591, 2.935, 16.427], [9.265, 6.274, 18.078], [0.625, 9.227, 19.239], [2.423, 2.325, 21.946], [9.408, 0.853, 17.938], [4.173, 2.65, 23.761], [4.172, 1.21, 22.237], [5.679, 4.926, 19.656], [7.673, 7.898, 23.762], [2.422, 5.05, 21.752], [2.423, 9.046, 23.336], [0.693, 6.312, 20.166], [5.116, 7.749, 15.945], [0.672, 6.461, 22.234], [5.924, 9.047, 23.337], [0.671, 1.211, 22.236], [2.422, 7.577, 21.944], [4.172, 10.341, 23.712], [3.243, 9.116, 18.218], [9.06, 3.353, 18.699], [2.296, 10.28, 19.5], [5.719, 8.395, 18.906], [7.672, 1.211, 22.237], [4.172, 6.462, 22.234], [6.103, 10.199, 19.622], [7.538, 2.816, 16.143], [5.401, 4.666, 14.808], [0.566, 6.662, 13.414], [7.156, 7.496, 14.039], [2.536, 4.688, 11.466], [10.455, 8.759, 16.447], [6.156, 6.174, 11.705], [9.086, 4.89, 15.524], [2.266, 4.601, 14.405], [2.783, 6.176, 17.788], [4.092, 10.382, 15.449], [8.229, 1.287, 13.853]]}, "run_times": ["melt and quench of 2 cells with the learned potential PET-MAD, 64 runs (156 atoms): 2,021 to 5,232 s each on 4 vCPUs (AMD EPYC, Intel Xeon).", "r²SCAN relaxation, 121 runs (156 atoms): 140 to 1,164 s each on 16 vCPUs (AMD EPYC, Intel Xeon).", "HSE06 single point, 4 runs (156 atoms): 389 to 1,005 s each on 16 vCPUs (AMD EPYC, Intel Xeon)."]}